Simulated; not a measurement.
{"material": "amorphous B₂Si₂O₇ on monolayer MoS₂", "family": "amorphous insulators on monolayer channels", "design": {"channel": "MoS2", "host": "B", "guest": "Si", "share": 0.5, "nitrogen": 0}, "what": "one cell of amorphous B₂Si₂O₇", "formula": "B22O77Si22", "method": "Quenched from the melt with the learned potential PET-MAD, which also gave the vibrations, and relaxed with its cell in r²SCAN (our DFT code). The gap with vibrations is from one snapshot, so its difference from the gap at rest is noisy. A gap is at Γ. It passes over one filled level for every 20 anions, and up to as many empty ones that are spread over fewer than ten atoms. The optical permittivity is from r²SCAN in VASP.", "check_against_measurements": {"summary": "This method failed its check, against 20 barriers for holes by photoemission on MoS₂ and WS₂ of one or more layers. A change of insulator was 1.31 eV off (root mean square), where 0.5 was allowed and predicting no change gives 1.28. The values were 1.0 eV off, and the worst, one each of TiO₂ and ZnO, 2.5 eV. Three changes of channel on silica were 0.95 eV off, against 0.57. Six conduction edges by internal photoemission were from 0.4 eV too low to 1.4 eV too high. These figures are from before hydrogen was tethered to the anions in the melt. The channel's gap, which the barrier for electrons subtracts, is unchecked, as are the density, the permittivity and the bonds.", "properties": {}}, "caveats": ["By our own rule, a cell is partly crystallised if its cations' strongest Bragg peak is over half a perfect crystal's. Glassy ones have 0.15 to 0.4 of it, and some lie between.", "The hybrid's gaps of these glasses can miss those of real films by about 2 eV either way. Silica's is 9.9 eV against a measured 8.9 (Afanas'ev and Stesmans, 2000)."], "quench_ps": 13.8, "partly_crystallised": false, "density_g_cm3": 2.031, "optical_permittivity_zz": 2.113, "gap_ev": {"r2scan": 6.592, "hse06": 7.703, "dielectric_dependent_pbe0": 10.775, "dielectric_dependent_pbe0_with_vibrations": 10.325}, "cations": {"B": {"anions_around": 3.0, "median_bond_angstrom": 1.366}, "Si": {"anions_around": 4.0, "median_bond_angstrom": 1.619}}, "largest_force_left_ev_angstrom": 0.035, "structure_from_learned_potential": {"lattice_angstrom": [[11.915, 0.0, 0.0], [0.0, 11.915, 0.0], [0.0, 0.0, 11.915]], "sites_fractional": [["O", 0.7706, 0.5882, 0.4254], ["B", 0.0197, 0.056, 0.1403], ["Si", 0.211, 0.5271, 0.4202], ["B", 0.6499, 0.837, 0.3992], ["Si", 0.199, 0.7417, 0.7769], ["O", 0.5555, 0.4388, 0.9575], ["O", 0.0629, 0.193, 0.336], ["O", 0.7159, 0.0984, 0.1623], ["O", 0.336, 0.5317, 0.4742], ["Si", 0.1782, 0.68, 0.2277], ["O", 0.1137, 0.7836, 0.8735], ["Si", 0.9329, 0.1914, 0.3763], ["O", 0.3375, 0.4485, 0.926], ["O", 0.9098, 0.0781, 0.1164], ["Si", 0.0876, 0.8953, 0.944], ["B", 0.8061, 0.5322, 0.1373], ["O", 0.7543, 0.3327, 0.0016], ["B", 0.1719, 0.1628, 0.3547], ["O", 0.9442, 0.0848, 0.7179], ["Si", 0.4309, 0.6288, 0.4709], ["O", 0.8846, 0.7781, 0.4592], ["O", 0.9883, 0.2972, 0.6463], ["O", 0.47, 0.1022, 0.7513], ["O", 0.0729, 0.6231, 0.1629], ["O", 0.2978, 0.6446, 0.1732], ["O", 0.7012, 0.4296, 0.5642], ["Si", 0.7256, 0.909, 0.5908], ["O", 0.6567, 0.8152, 0.5142], ["Si", 0.4801, 0.1634, 0.874], ["O", 0.5544, 0.5792, 0.494], ["O", 0.9163, 0.6837, 0.2751], ["O", 0.4001, 0.7185, 0.5663], ["Si", 0.4415, 0.055, 0.0906], ["O", 0.9773, 0.6996, 0.6132], ["O", 0.2176, 0.4263, 0.3261], ["O", 0.214, 0.8462, 0.69], ["O", 0.202, 0.9677, 0.9728], ["O", 0.5949, 0.3488, 0.1564], ["B", 0.6881, 0.4553, 0.6749], ["Si", 0.8193, 0.7019, 0.3689], ["O", 0.3169, 0.3481, 0.1252], ["O", 0.5164, 0.1278, 0.1772], ["Si", 0.4273, 0.6502, 0.2194], ["B", 0.3035, 0.9082, 0.6526], ["Si", 0.4559, 0.5091, 0.8996], ["O", 0.1547, 0.6319, 0.7112], ["B", 0.9001, 0.773, 0.5723], ["B", 0.6484, 0.2696, 0.7648], ["Si", 0.9976, 0.1648, 0.62], ["O", 0.0395, 0.8551, 0.0655], ["O", 0.8569, 0.1043, 0.3056], ["O", 0.3083, 0.0908, 0.09], ["O", 0.4545, 0.6329, 0.9549], ["B", 0.0032, 0.0697, 0.8157], ["O", 0.6561, 0.1926, 0.6804], ["O", 0.5341, 0.7165, 0.7153], ["Si", 0.3003, 0.3351, 0.261], ["B", 0.4508, 0.7695, 0.6561], ["O", 0.1713, 0.3057, 0.9769], ["O", 0.1171, 0.5263, 0.5192], ["O", 0.5915, 0.9296, 0.3643], ["O", 0.4271, 0.3457, 0.3107], ["B", 0.8267, 0.0943, 0.1958], ["B", 0.4476, 0.8272, 0.0869], ["O", 0.6278, 0.4287, 0.3564], ["B", 0.621, 0.1222, 0.2246], ["B", 0.5603, 0.6044, 0.7265], ["O", 0.9772, 0.4927, 0.6762], ["O", 0.7405, 0.0117, 0.4991], ["O", 0.8381, 0.8458, 0.638], ["O", 0.4117, 0.8748, 0.6806], ["O", 0.495, 0.066, 0.9666], ["O", 0.8832, 0.3182, 0.3533], ["Si", 0.057, 0.5899, 0.626], ["O", 0.1275, 0.124, 0.6087], ["Si", 0.6503, 0.4089, 0.0471], ["B", 0.3871, 0.7197, 0.9251], ["O", 0.5904, 0.2428, 0.861], ["O", 0.875, 0.2934, 0.1577], ["O", 0.4532, 0.9289, 0.1356], ["O", 0.9288, 0.1512, 0.5048], ["O", 0.8884, 0.6004, 0.0988], ["B", 0.2036, 0.0676, 0.5432], ["O", 0.9993, 0.9705, 0.8726], ["B", 0.8568, 0.3039, 0.0436], ["B", 0.208, 0.0542, 0.0487], ["O", 0.6929, 0.3752, 0.7562], ["B", 0.0822, 0.8792, 0.1714], ["O", 0.2849, 0.0008, 0.5894], ["B", 0.8601, 0.3611, 0.2495], ["O", 0.0706, 0.1556, 0.8526], ["O", 0.4821, 0.5276, 0.7669], ["O", 0.1591, 0.8142, 0.2237], ["O", 0.8276, 0.4693, 0.2333], ["Si", 0.5752, 0.0814, 0.6652], ["O", 0.4877, 0.5302, 0.2117], ["O", 0.5369, 0.0792, 0.5337], ["Si", 0.0602, 0.2794, 0.9067], ["O", 0.9439, 0.2845, 0.9746], ["O", 0.7107, 0.7738, 0.3243], ["O", 0.3934, 0.8164, 0.9859], ["O", 0.6491, 0.9667, 0.689], ["Si", 0.3025, 0.333, 0.9895], ["O", 0.0494, 0.9766, 0.2209], ["O", 0.206, 0.0835, 0.4303], ["O", 0.1067, 0.1031, 0.082], ["B", 0.0064, 0.388, 0.7124], ["O", 0.3762, 0.2387, 0.9214], ["O", 0.6291, 0.1416, 0.3388], ["B", 0.961, 0.6366, 0.1802], ["O", 0.4286, 0.6904, 0.3497], ["O", 0.316, 0.7081, 0.8362], ["O", 0.7071, 0.5277, 0.083], ["Si", 0.6234, 0.0452, 0.4332], ["O", 0.2532, 0.2128, 0.2921], ["Si", 0.5339, 0.4119, 0.2609], ["Si", 0.6656, 0.5085, 0.4589], ["O", 0.1807, 0.6432, 0.3571], ["O", 0.0548, 0.3788, 0.8147], ["O", 0.4931, 0.7403, 0.1453], ["O", 0.6657, 0.5666, 0.7024]]}, "structure_after_r2scan": {"lattice_angstrom": [[11.35, 0.755, 0.133], [0.755, 12.682, 0.124], [0.133, 0.124, 11.909]], "sites_fractional": [["O", 0.769, 0.5776, 0.4198], ["B", 0.0232, 0.0688, 0.1369], ["Si", 0.1998, 0.5305, 0.4253], ["B", 0.6167, 0.8456, 0.4228], ["Si", 0.1861, 0.7472, 0.7776], ["O", 0.5587, 0.422, 0.9516], ["O", 0.0746, 0.1771, 0.33], ["O", 0.7124, 0.1101, 0.1641], ["O", 0.3308, 0.5398, 0.4712], ["Si", 0.1482, 0.6826, 0.2282], ["O", 0.0878, 0.7945, 0.8701], ["Si", 0.9387, 0.2132, 0.3694], ["O", 0.3303, 0.4365, 0.9311], ["O", 0.9124, 0.119, 0.119], ["Si", 0.0718, 0.9025, 0.9406], ["B", 0.7959, 0.5404, 0.1191], ["O", 0.7738, 0.3248, 0.0116], ["B", 0.1921, 0.1628, 0.3554], ["O", 0.9574, 0.1212, 0.7165], ["Si", 0.4202, 0.6287, 0.4735], ["O", 0.8647, 0.7529, 0.4686], ["O", 0.986, 0.3211, 0.6463], ["O", 0.4651, 0.1357, 0.763], ["O", 0.0517, 0.6336, 0.1525], ["O", 0.2816, 0.6584, 0.1766], ["O", 0.7207, 0.4205, 0.5603], ["Si", 0.7116, 0.9196, 0.5953], ["O", 0.6325, 0.8351, 0.5382], ["Si", 0.5129, 0.1644, 0.8864], ["O", 0.552, 0.5721, 0.497], ["O", 0.8832, 0.6901, 0.269], ["O", 0.3867, 0.7108, 0.5732], ["Si", 0.4683, 0.0237, 0.0706], ["O", 0.9504, 0.6836, 0.6357], ["O", 0.2116, 0.4288, 0.3421], ["O", 0.1991, 0.8444, 0.6882], ["O", 0.1996, 0.9418, 0.971], ["O", 0.6034, 0.3575, 0.1592], ["B", 0.7004, 0.4343, 0.6726], ["Si", 0.7952, 0.6944, 0.3774], ["O", 0.3109, 0.357, 0.1385], ["O", 0.5066, 0.0934, 0.1727], ["Si", 0.4153, 0.6518, 0.2253], ["B", 0.2921, 0.8982, 0.6556], ["Si", 0.4453, 0.4968, 0.9036], ["O", 0.1547, 0.6422, 0.716], ["B", 0.8827, 0.7614, 0.5804], ["B", 0.666, 0.257, 0.7549], ["Si", 0.0022, 0.1963, 0.6148], ["O", 0.0132, 0.8745, 0.062], ["O", 0.8458, 0.1485, 0.3068], ["O", 0.3257, 0.0501, 0.0594], ["O", 0.4338, 0.6095, 0.9671], ["B", 0.0205, 0.0856, 0.8102], ["O", 0.6481, 0.2012, 0.6609], ["O", 0.5296, 0.6915, 0.7187], ["Si", 0.3038, 0.3404, 0.2745], ["B", 0.4438, 0.7521, 0.6598], ["O", 0.1964, 0.2795, 0.9825], ["O", 0.112, 0.5306, 0.5338], ["O", 0.5568, 0.9385, 0.3817], ["O", 0.4366, 0.3489, 0.3176], ["B", 0.8223, 0.1252, 0.1992], ["B", 0.4716, 0.8062, 0.075], ["O", 0.638, 0.4256, 0.3587], ["B", 0.6072, 0.1123, 0.2233], ["B", 0.5556, 0.5834, 0.7313], ["O", 0.0025, 0.4928, 0.7141], ["O", 0.7239, 0.0059, 0.4919], ["O", 0.8328, 0.8506, 0.6361], ["O", 0.4062, 0.8561, 0.6829], ["O", 0.5371, 0.0548, 0.957], ["O", 0.9054, 0.338, 0.3325], ["Si", 0.0563, 0.5881, 0.6479], ["O", 0.1401, 0.1535, 0.5896], ["Si", 0.6583, 0.4051, 0.0446], ["B", 0.3843, 0.7069, 0.9294], ["O", 0.6321, 0.2193, 0.8586], ["O", 0.9385, 0.3275, 0.1338], ["O", 0.5065, 0.9006, 0.1012], ["O", 0.9253, 0.1916, 0.5028], ["O", 0.8586, 0.6207, 0.0902], ["B", 0.2154, 0.074, 0.5394], ["O", 0.9967, 0.9949, 0.8655], ["B", 0.8925, 0.3122, 0.0303], ["B", 0.2164, 0.0274, 0.0343], ["O", 0.7098, 0.3523, 0.7489], ["B", 0.0529, 0.8876, 0.1696], ["O", 0.2724, 0.9922, 0.5998], ["B", 0.8908, 0.3807, 0.2268], ["O", 0.1089, 0.1409, 0.847], ["O", 0.4704, 0.5217, 0.7714], ["O", 0.1091, 0.8086, 0.2334], ["O", 0.8302, 0.4791, 0.2132], ["Si", 0.5645, 0.1046, 0.6644], ["O", 0.477, 0.5309, 0.2257], ["O", 0.5111, 0.0972, 0.5396], ["Si", 0.0989, 0.2612, 0.8932], ["O", 0.9653, 0.2868, 0.9412], ["O", 0.6699, 0.7687, 0.3531], ["O", 0.4148, 0.7964, 0.9763], ["O", 0.6426, 0.9902, 0.6943], ["Si", 0.316, 0.3294, 0.0057], ["O", 0.0389, 0.9859, 0.2141], ["O", 0.2385, 0.0827, 0.427], ["O", 0.1182, 0.0925, 0.0749], ["B", 0.0353, 0.3859, 0.7165], ["O", 0.4235, 0.2422, 0.9638], ["O", 0.6016, 0.1327, 0.3361], ["B", 0.932, 0.6486, 0.1715], ["O", 0.4109, 0.6926, 0.3542], ["O", 0.3073, 0.7132, 0.8431], ["O", 0.7011, 0.5217, 0.06], ["Si", 0.5947, 0.0473, 0.4354], ["O", 0.2675, 0.2254, 0.3058], ["Si", 0.5383, 0.4154, 0.2676], ["Si", 0.6728, 0.4996, 0.4579], ["O", 0.148, 0.6349, 0.3543], ["O", 0.1172, 0.3448, 0.7923], ["O", 0.4919, 0.7253, 0.1514], ["O", 0.6675, 0.5371, 0.7082]]}, "run_times": ["r²SCAN and HSE06 on the channel in our DFT code, 2 runs (3 to 12 atoms): 8 to 30 s each on 16 vCPUs (AMD EPYC, Intel Xeon).", "melt, quench and vibrations of the glass with PET-MAD, 6 runs (121 atoms): 1,122 to 1,188 s each on 4 vCPUs (Intel Xeon).", "r²SCAN relaxation of the glass in our DFT code, 6 runs (121 atoms): 136 to 361 s each on 16 vCPUs (AMD EPYC, Intel Xeon).", "levels of the glass in our DFT code, once with HSE06 and twice with dielectric-dependent PBE0, 6 runs (121 atoms): 180 to 384 s each on 16 vCPUs (AMD EPYC, Intel Xeon).", "melt and quench of the film with PET-MAD, 16 runs (144 atoms): 897 to 1,609 s each on 4 vCPUs (AMD EPYC, Intel Xeon).", "relaxation of the sheet on the film with PET-MAD and D3, 16 runs (180 atoms): 294 to 1,223 s each on 4 vCPUs (AMD EPYC, Intel Xeon).", "r²SCAN+rVV10 relaxation of the stack in our DFT code, 16 runs (180 atoms): 64 to 187 s each on 16 vCPUs (AMD EPYC, Intel Xeon)."]}